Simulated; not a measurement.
{"formula": "C11H13ClN2O", "space_group": "P-1", "property": "band gap", "method": {"name": "HSE06, without phonons or spin–orbit coupling, but for the values that name the coupling", "program": "dft", "known_error": ""}, "notes": ["Coordinates of k are in the reciprocal axes of the conventional cell."], "values": {"band_gap_eV": 3.98, "gap_type": "direct", "valence_top_at": "zone-boundary point k = (0.5, −0.5, 0)", "conduction_bottom_at": "zone-boundary point k = (0.5, −0.5, 0)", "least_direct_gap_eV": 3.98, "band_gap_with_spin_orbit_eV": 3.98}, "structure": {"cell": {"a": 7.035, "b": 8.569, "c": 9.625, "alpha": 104.89, "beta": 105.8, "gamma": 99.97}, "sites": [["C", "2i", 0.0116, 0.1385, 0.2117], ["C", "2i", 0.023, 0.4664, 0.2176], ["C", "2i", 0.0935, 0.6661, 0.9135], ["C", "2i", 0.1002, 0.8303, 0.9171], ["C", "2i", 0.1297, 0.27, 0.3425], ["C", "2i", 0.1372, 0.4364, 0.3476], ["C", "2i", 0.2377, 0.8519, 0.4226], ["C", "2i", 0.2562, 0.5739, 0.4874], ["C", "2i", 0.296, 0.7482, 0.5217], ["C", "2i", 0.4103, 0.8128, 0.6777], ["C", "2i", 0.4503, 0.3073, 0.1155], ["H", "2i", 0.0043, 0.0108, 0.2109], ["H", "2i", 0.0199, 0.5925, 0.2194], ["H", "2i", 0.0733, 0.8416, 0.3876], ["H", "2i", 0.1828, 0.6408, 1.0126], ["H", "2i", 0.1938, 0.9327, 1.0189], ["H", "2i", 0.2141, 0.2418, 0.4414], ["H", "2i", 0.2808, 0.8154, 0.3204], ["H", "2i", 0.3163, 0.9835, 0.4843], ["H", "2i", 0.292, 0.3078, 0.1043], ["H", "2i", 0.336, 0.4305, 0.6423], ["H", "2i", 0.4552, 0.1928, 0.0369], ["H", "2i", 0.4281, 0.0522, 0.7416], ["H", "2i", 0.5245, 0.4147, 0.0916], ["O", "2i", 0.5049, 0.0341, 0.2272], ["N", "2i", 0.3489, 0.5411, 0.6156], ["N", "2i", 0.4373, 0.6858, 0.7318], ["Cl", "2i", 0.3289, 0.2464, 0.7378]], "relaxed_in": "r²SCAN+rVV10", "starting_structure": "a measured one from the Crystallography Open Database"}, "ground_state": {"method": "r²SCAN+rVV10", "program": "dft", "energy_above_hull_meV_per_atom": 193, "band_gap_eV": 3.25, "magnetic_order": "none"}, "notes_on_the_results": {"notes": ["Spin–orbit coupling doesn't change the gap in r²SCAN on this structure, and so is taken not to change HSE06's.", "The remaining notes are on the crystal's structure and ground state.", "Its volume ends 6% smaller than in the measured structure from which it began. The calculation leaves out thermal and zero-point expansion."]}, "run_times": {"this_property": ["HSE06 single point with band energies (56 atoms, 12 k-points, bands at 6 k-points): 21 s on 16 vCPUs (AMD EPYC).", "r²SCAN single point, 2 runs (56 atoms): 6 s (24 k-points) and 22 s (84 k-points) on 16 vCPUs.", "r²SCAN single point with band energies, 3 runs (56 atoms, 24 k-points): from 12 s (bands at 39 k-points) to 30 s (bands at 86 k-points) on 16 vCPUs, summing to 56 s.", "r²SCAN+SOC single point with band energies (56 atoms, 24 k-points, with a search for the band edges over many further k-points): 28 s on 16 vCPUs (Intel Xeon).", "Together these used 35 vCPU-minutes.", "Of these, the runs added for a study of the band edges with spin–orbit coupling (methods run: r²SCAN, r²SCAN+SOC) used 30 vCPU-minutes.", "A calculation may also rest on runs that weren't added for it."]}}